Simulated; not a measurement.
{"formula": "AgZr6N4", "space_group": "Cmcm", "property": "relaxed structure and formation energy", "method": {"name": "r²SCAN", "program": "dft", "known_error": "On compounds other than oxides and halides in our tests, it missed measured formation enthalpies by 0.06 eV per atom and volumes by 1.6% on average. Its competing phases and elements may have used any of our builds. Put on one zero, their energies agreed within 0.13 meV per atom in nine of ten, but about one magnetic run in fifty ended in another state."}, "notes": ["A learned potential took the relaxation's first steps, and DFT finished it. No distortion of lower symmetry was looked for, except any that an order of spins or orbitals brings, so the crystal may be unstable against one.", "The hull is built from a list of measured and predicted phases of these elements, in the same method. Most of those were relaxed by a learned potential and then loosely by DFT, which in a few left the potential's cell as it was.", "In our tests the cohesive energies of 22 transition metals missed by 0.4 eV per atom on average, and a compound carries its elements' errors in proportion.", "The states at the Fermi level are averaged over about 0.1 eV.", "A label such as Zr1 counts that element's sites, in the structure's order.", "The formation energy is relative to fcc Ag, ω-Zr (lower in r²SCAN than its usual form) and N₂ molecules.", "Our list of phases has no other structure of this formula, so none was compared."], "structure": {"cell": {"a": 3.322, "b": 11.137, "c": 17.348}, "sites": [["Ag", "4c", 0, 0.1571, 0.25], ["Zr", "4a", 0, 0, 0], ["Zr", "4c", 0, 0.8555, 0.25], ["Zr", "8f", 0, 0.2776, 0.0785], ["Zr", "8f", 0, 0.4651, 0.6466], ["N", "8f", 0, 0.0947, 0.6201], ["N", "8f", 0, 0.3608, 0.5387]], "relaxed_in": "r²SCAN", "before_relaxation": {"source": "a calculated one from the Alexandria database", "space_group": "Cmcm", "cell": {"a": 3.34, "b": 11.218, "c": 17.461}, "sites": [["Ag", "4c", 0, 0.1578, 0.25], ["Zr", "4a", 0, 0, 0], ["Zr", "4c", 0, 0.8565, 0.25], ["Zr", "8f", 0, 0.2777, 0.0781], ["Zr", "8f", 0, 0.4661, 0.6463], ["N", "8f", 0, 0.0951, 0.6205], ["N", "8f", 0, 0.3612, 0.5388]]}}, "values": {"formation_energy_eV_per_atom": -1.432, "energy_above_hull_meV_per_atom": 37, "cohesive_energy_eV_per_atom": 6.54, "band_gap_eV": 0.0, "states_at_fermi_level_per_eV_per_atom": 0.39, "unenhanced_sommerfeld_coefficient_mJ_per_K2_per_mol_of_atoms": 0.93, "density_g_per_cm3": 7.36, "volume_Å3_per_atom": 14.59, "magnetic_order": "none", "dimensions_of_bonding": 3, "is_polar": false, "nearest_neighbours_Å": {"Zr–N": 2.2, "Ag–Zr": 2.76}, "neighbours": {"Ag": "9 Zr (6 at 2.76 to 2.80 and 3 at 3.26 to 3.36 Å) and 2 Ag at 3.32 Å", "Zr1": "6 N (2 at 2.33 and 4 at 2.37 Å) and 12 Zr at 3.06 to 3.38 Å [ZrN₆ octahedron]", "Zr2": "2 N at 2.32 Å (152° apart), 3 Ag (2 at 2.76 and 1 at 3.36 Å) and 10 Zr (4 at 3.16, 2 at 3.32 and 4 at 3.52 Å)", "Zr3": "5 N (1 at 2.23, 2 at 2.30 and 2 at 2.37 Å), 12 Zr at 3.10 to 3.52 Å and 1 Ag at 3.26 Å", "Zr4": "3 N (1 at 2.20 and 2 at 2.25 Å), 2 Ag at 2.80 Å and 10 Zr at 3.06 to 3.59 Å", "N1": "6 Zr at 2.25 to 2.33 Å", "N2": "6 Zr (1 at 2.20, 1 at 2.23 and 4 at 2.37 Å)"}, "lowest_mixture_of_other_formulas": [{"formula": "ZrN", "space_group": "P6_3/mmc", "share_of_atoms": 0.364, "formation_energy_eV_per_atom": -1.953, "structure_is_from": "our own calculations"}, {"formula": "Zr2AgN", "space_group": "Cmcm", "share_of_atoms": 0.364, "formation_energy_eV_per_atom": -1.052, "structure_is_from": "Alexandria"}, {"formula": "Zr2N", "space_group": "P4_2/mnm", "share_of_atoms": 0.273, "formation_energy_eV_per_atom": -1.38, "structure_is_from": "the Materials Project"}], "energy_above_that_mixture_meV_per_atom": 37}, "notes_on_the_results": {"notes": ["Through its 2 to 6 N, each Zr shares edges with 0 to 12 Zr, and corners with 6 to 10 Zr (Zr–N–Zr 87 to 180°). That count leaves out Ag.", "The ZrN in the mixture lies 16 meV per atom below a measured form, which is in space group Fm-3m (COD 1538058).", "No lower state came from starting with parallel spins."]}, "run_times": {"relaxation_and_ground_state": ["The learned potential PET-MAD, first guess at the structure, which DFT may not use (22 atoms): 11 s on 4 vCPUs (AMD EPYC).", "r²SCAN single point, 2 runs (22 atoms): 11 s (96 k-points, light settings) and 16 s (40 k-points, spin-polarised) on 4 vCPUs (AMD EPYC).", "r²SCAN single point, 3 runs (22 atoms): from 9 s (96 k-points, spin-polarised, light settings) to 48 s (300 k-points) on 16 vCPUs, summing to 73 s.", "r²SCAN relaxation (22 atoms, 160 k-points, 5 steps): 22 s on 16 vCPUs (Intel Xeon).", "r²SCAN single point with band energies (22 atoms, 160 k-points, bands at 143 k-points): 25 s on 16 vCPUs (Intel Xeon).", "Together these used 35 vCPU-minutes."]}}